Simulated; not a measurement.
{"formula": "Mg3(AsO4)2", "space_group": "Cmce", "property": "electric field gradients and quadrupole couplings", "method": {"name": "r²SCAN", "program": "dft", "known_error": "In our tests on 74 crystals, 83 quadrupole couplings of various elements lay typically 10% from the measured ones, and within 25% four times in five, though small ones can be far off."}, "notes": ["The gradients are for atoms at rest. Vzz is the tensor's principal value of largest size. A coupling is the size of eQVzz/h, for the isotope's tabulated quadrupole moment Q (Stone, IAEA, INDC(NDS)-0833, 2021). A site's number counts its element's sites in the structure's order.", "The remaining notes are on the crystal's structure and ground state.", "The gap in r²SCAN is typically 20 to 30% too narrow, by our tests."], "caution": "Some of these results are doubtful; see the notes after them.", "values": {"sites": {"Mg1": {"Vzz_1e21_V_per_m2": 1.59, "asymmetry": 0.11, "isotope": "25Mg", "quadrupole_coupling_size_MHz": 7.67, "highest_NQR_line_MHz": 2.3}, "Mg2": {"Vzz_1e21_V_per_m2": -0.32, "asymmetry": 0.85, "isotope": "25Mg", "quadrupole_coupling_size_MHz": 1.56, "highest_NQR_line_MHz": 0.422}, "As": {"Vzz_1e21_V_per_m2": 5.31, "asymmetry": 0.06, "Vzz_axis": "towards a neighbouring O", "isotope": "75As", "quadrupole_coupling_size_MHz": 40.0, "highest_NQR_line_MHz": 20.0}, "O1": {"Vzz_1e21_V_per_m2": 14.2, "asymmetry": 0.07, "isotope": "17O", "quadrupole_coupling_size_MHz": 8.79, "highest_NQR_line_MHz": 2.63}, "O2": {"Vzz_1e21_V_per_m2": 13.6, "asymmetry": 0.15, "isotope": "17O", "quadrupole_coupling_size_MHz": 8.45, "highest_NQR_line_MHz": 2.52}, "O3": {"Vzz_1e21_V_per_m2": 14.8, "asymmetry": 0.24, "isotope": "17O", "quadrupole_coupling_size_MHz": 9.19, "highest_NQR_line_MHz": 2.73}}}, "structure": {"cell": {"a": 6.02, "b": 11.293, "c": 8.195}, "sites": [["Mg", "4a", 0, 0, 0], ["Mg", "8e", 0.25, 0.1391, 0.25], ["As", "8f", 0, 0.1208, 0.6156], ["O", "8f", 0, -0.0004, 0.251], ["O", "8f", 0, 0.2457, 0.7275], ["O", "16g", 0.2314, 0.1187, 0.5001]], "relaxed_in": "r²SCAN", "starting_structure": "a calculated one from the Materials Project"}, "ground_state": {"method": "r²SCAN", "program": "dft", "energy_above_hull_meV_per_atom": 6, "magnetic_order": "none"}, "notes_on_the_results": {"notes": ["Among the atoms of As, Vzz lies along 2 different directions.", "By Löwdin's projections, As's p orbital along the axis of Vzz holds 0.66 electrons, and the two across it 0.67 each on average. These counts move charge from anions to cations, so they compare only between sites with like neighbours, and to about 0.03 electron. In our tests an imbalance of under 0.2 electron followed the gradient poorly.", "Where the asymmetry is near 1, Vzz's sign and axis say little.", "The remaining notes are on the crystal's structure and ground state.", "The crystal lies 6 meV per atom above another structure of this formula, one from the Materials Project in space group I-4."]}, "run_times": {"this_property": ["r²SCAN single point with electric field gradients (26 atoms, 144 k-points): 9 s on 16 vCPUs (Intel Xeon).", "r²SCAN single point (26 atoms, 144 k-points): 9 s on 16 vCPUs (AMD EPYC).", "Together these used 4.8 vCPU-minutes."]}}